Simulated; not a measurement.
{"formula": "Cs3RbF4", "space_group": "I4/mmm", "property": "relaxed structure and formation energy", "method": {"name": "r²SCAN", "program": "dft", "known_error": "On oxides and halides in our tests, it missed measured formation enthalpies by 0.07 eV per atom and volumes by 1% on average. Its competing phases and elements may have used any of our builds. Put on one zero, their energies agreed within 0.13 meV per atom in nine of ten, but about one magnetic run in fifty ended in another state."}, "notes": ["A learned potential took the relaxation's first steps, and DFT finished it. No distortion of lower symmetry was looked for, except any that an order of spins or orbitals brings, so the crystal may be unstable against one.", "The hull is built from a list of measured and predicted phases of these elements, in the same method. Most of those were relaxed by a learned potential and then loosely by DFT, which in a few left the potential's cell as it was.", "A label such as Cs1 counts that element's sites, in the structure's order.", "The formation energy is relative to bcc Cs, bcc Rb and F₂ molecules.", "The gap of a halide in r²SCAN is typically 25 to 35% too narrow, by our tests."], "structure": {"cell": {"a": 5.93, "c": 11.863}, "sites": [["Cs", "2a", 0, 0, 0], ["Cs", "4d", 0, 0.5, 0.25], ["Rb", "2b", 0, 0, 0.5], ["F", "4c", 0, 0.5, 0], ["F", "4e", 0, 0, 0.2621]], "relaxed_in": "r²SCAN", "before_relaxation": {"source": "a calculated one from the Alexandria database", "space_group": "I4/mmm", "cell": {"a": 6.015, "c": 12.049}, "sites": [["Cs", "2a", 0, 0, 0], ["Cs", "4d", 0, 0.5, 0.25], ["Rb", "2b", 0, 0, 0.5], ["F", "4c", 0, 0.5, 0], ["F", "4e", 0, 0, 0.2605]]}}, "values": {"formation_energy_eV_per_atom": -2.852, "energy_above_hull_meV_per_atom": 8, "cohesive_energy_eV_per_atom": 3.64, "band_gap_eV": 6.07, "gap_is_direct": false, "least_direct_gap_eV": 6.11, "density_g_per_cm3": 4.46, "volume_Å3_per_atom": 26.07, "magnetic_order": "none", "dimensions_of_bonding": 3, "is_polar": false, "nearest_neighbours_Å": {"Rb–F": 2.82, "Cs–F": 2.97}, "neighbours": {"Cs1": "6 F (4 at 2.97 and 2 at 3.11 Å) [CsF₆ octahedron]", "Cs2": "6 F at 2.97 Å [CsF₆ octahedron]", "Rb": "6 F (2 at 2.82 and 4 at 2.97 Å) [RbF₆ octahedron]", "F1": "4 Cs at 2.97 Å and 2 Rb at 2.97 Å", "F2": "1 Rb at 2.82 Å and 5 Cs (4 at 2.97 and 1 at 3.11 Å)"}, "lowest_mixture_of_other_formulas": [{"formula": "CsF", "space_group": "Fm-3m", "share_of_atoms": 0.75, "formation_energy_eV_per_atom": -2.856, "structure_is_from": "the Materials Project"}, {"formula": "RbF", "space_group": "Fm-3m", "share_of_atoms": 0.25, "formation_energy_eV_per_atom": -2.87, "structure_is_from": "the Materials Project"}], "energy_above_that_mixture_meV_per_atom": 8}, "notes_on_the_results": {"notes": ["Another structure of this formula, one from Alexandria in space group Cmmm, lies 1 meV per atom below the crystal, which counts as a tie, and has nearly the same volume.", "No moments survive from a start with parallel spins.", "The band gap is indirect, from the zone-boundary point k = (0, 0, 1) to Γ. The least direct gap lies at Γ. Here k is in the reciprocal axes of the conventional cell."]}, "run_times": {"relaxation_and_ground_state": ["The learned potential PET-MAD, first guess at the structure, which DFT may not use (8 atoms): 13 s on 4 vCPUs (AMD EPYC).", "r²SCAN single point, 2 runs (8 atoms): 14 s (200 k-points) and 16 s (75 k-points, spin-polarised) on 4 vCPUs (Intel Xeon).", "r²SCAN relaxation (8 atoms, 75 k-points, 3 steps): 9 s on 4 vCPUs (Intel Xeon).", "r²SCAN single point with band energies, 2 runs (8 atoms, 75 k-points): 11 s (bands at 20 k-points) and 13 s (bands at 49 k-points) on 4 vCPUs (Intel Xeon).", "Together these used 5.1 vCPU-minutes."]}}